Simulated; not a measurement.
{"formula": "BaZn3Sn4O12", "space_group": "Im-3", "property": "point defect", "of": {"defect": "Zn vacancy"}, "method": {"name": "r²SCAN supercell at one k-point, searched from several starting structures in PBEsol, corrected for its size, and set against HSE06's band edges", "program": "VASP 6.6.1, with our DFT code for the band edges and the permittivity, and pydefect 0.10.1 for the correction"}, "notes": ["At a charge of 0 or above, the vacancy's holes can bond the anions around it in many ways. So further starting structures brought those anions together, or moved one towards the empty site. The most promising new structures, if any, were also relaxed in r²SCAN, and count where it finds them clearly lower. A still lower one isn't ruled out.", "The remaining notes are on the crystal's structure and ground state.", "The gap of an oxide of Zn, Cd, In or tetravalent Sn in r²SCAN is often half the real one."], "caution": "Some of these results are doubtful; see the notes after them.", "values": {"host_band_gap_eV": 2.95, "stable_charges": null, "transition_levels": [{"charges": "+2/0", "above_valence_band_eV": null, "below_conduction_band_eV": null}, {"charges": "0/-1", "above_valence_band_eV": null, "below_conduction_band_eV": null}, {"charges": "-1/-2", "above_valence_band_eV": 1.27, "below_conduction_band_eV": 1.68}], "formation_energy_with_fermi_level_at_valence_band_top_eV": {"+2": 2.37, "0": null, "-1": 5.52, "-2": 6.79}, "formation_energy_with_fermi_level_in_mid_gap_eV": null, "growth_for_these_energies": {"favours_the_defect": "most", "chemical_potentials_from_elements_at_0_K_eV": {"Zn": -2.17}, "in_equilibrium_with": ["the phases into which the crystal would decompose, in its place", "O₂ gas at 1000 K and 1 bar", "solid ZnO from the Materials Project"]}, "opposite_growth": {"chemical_potentials_from_elements_at_0_K_eV": {"Zn": -0.47}, "in_equilibrium_with": ["the phases into which the crystal would decompose, in its place", "elemental Sn", "solid SnO₂ from the Materials Project", "solid ZnO from the Materials Project"], "adds_to_formation_energy_eV": 1.7}, "unpaired_electrons": {"+2": 0, "0": 0, "-1": 1, "-2": 0}}, "structure": {"cell": {"a": 7.794}, "sites": [["Ba", "2a", 0, 0, 0], ["Zn", "6b", 0, 0.5, 0.5], ["Sn", "8c", 0.25, 0.25, 0.25], ["O", "24g", 0, 0.1814, 0.3104]], "relaxed_in": "r²SCAN", "starting_structure": "a calculated one from the Alexandria database"}, "ground_state": {"method": "r²SCAN", "program": "our DFT code", "energy_above_hull_meV_per_atom": 79, "magnetic_order": "none"}, "notes_on_the_results": {"notes": ["Charges from +2 to −2 were calculated, in a supercell of 80 atoms whose images lie 11.0 Å apart. There, at one mean-value k-point, away from Γ, VASP relaxed 25 defect structures with PBEsol, and then, with r²SCAN, the best at each charge that the defect held. A relaxation stops, often at its first step in the second functional, once it is predicted to gain under 4 meV more in the first or 8 meV in the second, and that gain is counted. One that runs out of steps may have up to 50 meV left. The size correction (after Kumagai and Oba) uses a static permittivity of 22.", "Aligned by the mean electrostatic potential, HSE06's valence-band top lies 0.91 eV below r²SCAN's, and its conduction-band bottom 0.16 eV above r²SCAN's, whose gap is 1.89 eV with the supercell's settings. These values leave out spin–orbit coupling, which hardly changes the ground state's gap. Unless it is said below, a deep level stays put while those edges move, so its depth changes by that edge's shift.", "At a charge of −2, its 4 nearest O (at first 2.04 Å away) move about 0.15 Å outwards. At a charge of −1, with one unpaired electron and 57% of the atoms' spin on four O, its 4 nearest O (at first 2.04 Å away) move about 0.15 Å outwards. At a charge of +2, one O atom nearby moves 2.5 Å, into the empty site, and then has 2 O at 1.46 Å.", "At a charge of 0 it or the atoms near it can rearrange, but the best such structure that was found misses being stable by 0.16 eV where it comes nearest: its 4 nearest O (at first 2.04 Å away) move by up to 0.1 Å outwards and 0.3 Å inwards, and two O have formed a bond of 1.55 Å.", "These energies put the crystal 79 meV per atom above its competing phases of other formulas, so it is taken as level with them, which narrows the chemical potentials' range or fixes them.", "The following capture's numbers are only for information, and aren't settled, since its level may in truth be shallow. At a charge of −1 the defect can capture an electron from the conduction-band bottom, which frees 1.68 eV. The atoms then move, by 1.3 amu^½ Å in mass-weighted distance, and give 0.37 eV to phonons, so the emission peaks at 1.31 eV. Of that relaxation, 0.27 eV is the correction for the cell's size, mostly for the ions' polarisation beyond it. The motion and its forces are only those within the cell. By the forces that set off that motion, the phonons' mean energy is 52 meV, and so the Huang–Rhys factor is 7.2. That makes the band 0.33 eV wide at half its height in the cold, and 0.38 eV at 300 K. The two states' parabolas cross 1.2 eV up, which is the classical barrier to capture without light. Any error in HSE06's gap passes into these energies.", "The closed shell at a charge of 0 came out unstable beside a stable open one, from whose structure it wasn't started. So a lower form or spin of it may have been missed, and its energy and levels aren't settled. That charge may be the lowest in mid-gap, so the energy there isn't settled. With the Fermi level at the valence-band top, Sn on Zn's site and a distant vacancy of Sn together cost 3.7 eV less, so there this vacancy may turn into such a pair.", "These numbers aren't settled, and are only for information. The charges that came out stable are +2, −1 and −2. With the Fermi level at the valence-band top, the formation energy came out at 4.58 eV at a charge of +1 and 4.63 eV at 0. Counted from the valence-band top, the runs put the level (+2/−1) at 1.05 eV. In mid-gap the formation energy came out at 3.84 eV.", "O₂ is taken as no richer than at 1000 K and 1 bar, and all else is at 0 K. No growth is in equilibrium with so unstable a crystal. Its own atoms' chemical potentials are on average 0.08 eV higher than those that are used, and one element's may be many times that, which would shift the formation energies, but not the levels.", "The depth of the level (−1/−2) is nearly all the valence-band top's move to HSE06's and the size correction, so it may in truth be shallow. Only the nearest neighbours are listed, so longer bonds may be left out. HSE06 often makes so wide a gap too narrow, by a few tenths of an eV or, in the widest, by over 2 eV, so levels may lie further from one edge or both than is given, and one just inside the true gap may be missed. The edges' error also passes into the formation energies of charged states, and of those with a shallow or localised carrier."], "on_the_method": {"known_error": "This sort of defect wasn't checked systematically, but donors' levels deeper than 0.1 eV were 0.4 eV from measured ones on average, and anion vacancies' 0.6 eV; formation energies were 0.5 eV off for Schottky and Frenkel pairs, nearly all in halides, and a like calculation of neutral oxygen vacancies was 0.8 eV off."}}, "run_times": {"this_property": ["Our DFT code, r²SCAN single point (20 atoms, 32 k-points): 7 s on 4 vCPUs (Intel Xeon).", "Our DFT code, HSE06 single point with band energies (20 atoms, 32 k-points, bands at 1 k-point): 53 s on 16 vCPUs (Intel Xeon).", "Our DFT code, r²SCAN single point with band energies (20 atoms, 5×5×5 k-mesh, bands at 4 k-points): 11 s on 4 vCPUs (Intel Xeon).", "Our DFT code, r²SCAN DFPT Γ-point phonons, permittivity and Born charges with their ground state (20 atoms, 4×4×4 k-mesh, further k-points of its own for the field's response): 71 s on 16 vCPUs (Intel Xeon).", "Our DFT code, r²SCAN DFPT Γ-point phonons with their ground state (20 atoms, 256 k-points): 1.7 min on 16 vCPUs (Intel Xeon).", "pydefect, finite-size charge corrections, 34 runs: 1 to 3 s each on 4 vCPUs (AMD EPYC), summing to 59 s.", "Its runs, timed or not, include those on the perfect crystal, and any on an element, but not those behind its hull of competing phases."]}}